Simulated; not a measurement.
{"property": "core-level binding energies and their shifts (XPS)", "surface": "Si(100)-(2×1), with one F on each dimer atom", "species": "HfCp(NMe2)3 ((cyclopentadienyl)tris(dimethylamido)hafnium), adsorbed whole. Its Hf is bonded to 1 F of the surface; 1 of its N is bonded to 1 Si of the surface.", "structure_from": "r²SCAN+rVV10 in our DFT code relaxed it, after a search with a learned potential. It's the lowest structure found in which the adsorbate stays whole, but the search also met a lower product of a reaction. In that functional it lies at -1.40 eV from the clean slab and the free adsorbate.", "series": ["Core levels after adsorption of compounds of Hf on Si(100)-(2×1), with one F on each dimer atom, changing the ligands", "Core levels after adsorption of HfCp(NMe2)3 on Si(100), changing how the surface is ended"], "slab": "The slab was cut from the bulk crystal, with 7 atomic layers and an H-capped back. The lowest 2 layers and their H are held. Here its cell has 56 Si, 39 H, 8 F, Hf, 11 C and 3 N in all, on 1.18 nm², which makes 0.85 of the added species per nm².", "definition": "A binding energy is the energy that takes one electron out of that atom's core shell, with the other electrons relaxed and the nuclei held, as in the main line of an X-ray photoelectron spectrum (XPS). It counts from the clean face's vacuum level, with the substrate's own lines held where they are on the clean face, as spectra are aligned in practice. A measured spectrum counts from the sample's Fermi level, and so lies several eV lower, so it's the distances between the lines here, the substrate's included, that compare with one. A shift is this line less the other, so that a positive one is a higher binding energy. Its initial-state part is the change in the depth of the shell's Kohn–Sham level without a hole, and its final-state part is the rest, which is negative where the hole is better screened. Satellites, multiplets and vibrations are left out.", "method": "Plane-wave PAW DFT in VASP 6.6.1, in r²SCAN, HSE06 and PBEsol, all on that one structure, with a cutoff of 450 eV, real-space projectors, Gaussian smearing of 0.05 eV, a shifted 2×2 mesh, and the Coulomb kernel cut off across the vacuum. The PAW files are Si_GW, H, F, Hf_sv_GW, C and N_GW. Each energy is the difference of two self-consistent total energies, with and without the hole (ΔSCF). The hole is spherical and has no spin, and the rest of the core is frozen. The runs have no spin. The electron leaves the slab. Our own classical correction turns the thin slab, with a hole in every cell, into a thick solid with one hole. It treats the hole as a charge in a layered dielectric (after Komsa and Pasquarello, Phys. Rev. Lett. 110, 095505, 2013), whose permittivity is the slab's own answer to a field in r²SCAN. With a hole the bands' fillings are held, with few or no empty bands, so VASP's warnings of too few bands and of their order are expected. The energy is minimised until a step gains under 3 meV, or for at most 16 steps (twice, if those still gain over 30), in PBEsol from the ground state's orbitals, and then in each other functional from the last one's. That aims at the state which grows out of the ground state, though where the hole pulls an empty level down, electrons can drift into it. HSE06 took one point of that mesh, plus r²SCAN's change from there to the whole mesh. Charges are Bader's, from critic2, and count the hole's own. They're only a rough guide to a shift, since a hole makes its atom's basin swell, and the border between two atoms of one element moves easily. So a species' gain of Bader electrons overstates what the hole draws from the slab, most of all where its atom is bonded to the surface. A bond here is a distance within about 0.4 Å of the sum of two covalent radii.", "scale": "The calculation gives only differences, so each functional is made to match one measured line of each element, which no shift depends on: Hf 4f7/2 at 14.2 eV from the Fermi level in hafnium (as given by the X-Ray Data Booklet), with HSE06 made to match r²SCAN on HfCl4 gas instead; N 1s at 405.52 eV in NH3 gas (as given by Jana and Herbert, 2023); C 1s at 290.84 eV in CH4 gas (as given by Wang and Chong, 2025); Si 2p3/2 at 107.1 eV in SiH4 gas (our estimate from the 107.3 eV that Ozaki et al., 2016 give for Si 2p, which we take for the doublet's centre); F 1s at 694.31 eV in HF gas (as given by Beach, 1985). ", "known_errors": "Our lab check was on bare and ended faces of Si, Ge, diamond and SiC, small organic molecules on Si and Ge, and bare III–V faces. r²SCAN missed 31 measured shifts between two lines of one element in one sample by 0.12 eV on average, or 25% of their mean size (HSE06 by 0.12 eV and PBEsol by 0.14 eV), and by 0.6 at most, and had the right sign in 24 of the 25 of 0.2 eV or more. It missed 6 distances between lines of unlike elements by 0.17 eV on average, or 0.06% (HSE06 by 0.16 eV and PBEsol by 0.24 eV), and by 0.3 at most. In a change of those from one species or surface to another it missed by 0.23 eV, or 25% of the changes' mean size. That met our own marks. It had no case like this one, with such a species on this sort of substrate, so these values' errors may be larger. A transition metal's own line in a compound is less sure: r²SCAN missed 6 measured shifts of Ti, Cr, Fe and Co between gases by 0.45 eV on average, or 18% (HSE06 by 0.30 eV). The scale of Hf is set in a metallic crystal, and carries over to other materials less well. On such scales r²SCAN's binding energies of gases were off from measurements by -0.1 to +0.1 eV for Sn, -1.2 to -0.3 eV for Ti, -1.1 to -0.3 eV for Cr, +0.3 to +0.4 eV for Fe and +0.2 to +0.9 eV for Co (at most 0.3%), and no other element was tested. A distance between such a line and another element's has that error too, and shifts between like compounds should be surer. On the molecules by which we chose the PAW files, r²SCAN's shifts differed on average from those of all-electron PySCF, whose whole core relaxes, by 0.04 eV for Hf (2%; 3 molecules; 0.25 eV in the final-state part alone), 0.04 eV for N (1%; 8 molecules; 0.02 eV in the final-state part alone), 0.05 eV for C (1%; 10 molecules; 0.03 eV in the final-state part alone), 0.18 eV for Si (7%; 6 molecules; 0.11 eV in the final-state part alone) and 0.03 eV for F (3%; 8 molecules; 0.01 eV in the final-state part alone). In tests on a few insulators and semiconductors, a line moved by 0.03 eV on average and 0.16 at most with the holes twice as far apart, at the same coverage (21 holes, in PBEsol); by 0.03 eV on average and 0.10 at most with a thicker slab (9 holes, in PBEsol); by 0.01 eV on average and 0.08 at most with a finer k-mesh (15 holes, in PBEsol); by 0.03 eV on average and 0.13 at most with a cutoff of 600 eV and exact projectors (9 holes, in r²SCAN). No shift of a surface species from a free molecule was checked against measurements, and such a one also has the error of the face's vacuum level. The lines are for this coverage, and include the field of the species in the other cells. In three PBEsol tests outside metals, a quarter of the coverage moved a line by 0.14 to 0.37 eV, or 14 to 27% of the species' change to the vacuum level. A line also depends on its structure: bonds 0.02 Å shorter moved one molecule's Hf 4f by 0.22 eV.", "substrate": {"about": "Its own lines are of a hole on one atom near the clean slab's middle, which is only 6 Å under its outermost atoms, moved by their initial-state shifts to the mean of that element's atoms there.", "binding_energy_eV": {"Si 2p3/2": {"r²SCAN": 105.54, "HSE06": 105.72, "PBEsol": 105.63}}, "standard_deviation_of_those_atoms'_levels_in_r²SCAN_eV": {"Si": 0.11}, "electronic_permittivity_in_the_slab's_middle_in_r²SCAN": 11.4, "change_of_the_vacuum_level_from_the_clean_face's_in_r²SCAN_eV": -1.5}, "lines": [{"line": "Hf 4f7/2", "atom": "Hf1", "which_is": "Hf in HfCp(NMe2)3, bonded to 3 N and 5 C, and to F of the surface", "atoms_like_it_with_itself": 1, "bond_lengths_ang": {"N": [2.04, 2.06, 2.36], "C": [2.47, 2.5, 2.5, 2.54, 2.55], "surface F": [2.23]}, "height_over_the_clean_face's_outermost_heavy_atom_ang": 2.2, "binding_energy_eV": {"r²SCAN": 21.73, "HSE06": 21.68, "PBEsol": 21.38}, "shifts": [{"from": "free HfCp(NMe2)3's Hf bonded to 3 N and 5 C", "eV": {"r²SCAN": 1.28, "HSE06": 1.3, "PBEsol": 1.21}, "initial-state_part_in_r²SCAN_eV": 2.32, "final-state_part_in_r²SCAN_eV": -1.04}], "in_r²SCAN": {"bader_charge_without_and_with_the_hole_e": [2.32, 2.28], "species'_gain_of_bader_electrons_with_the_hole": 0.16, "correction_for_the_hole's_images_already_included_eV": 3.36}}, {"line": "N 1s", "atom": "N2", "which_is": "N in HfCp(NMe2)3, bonded to 2 C and Hf, and to Si of the surface", "atoms_like_it_with_itself": 1, "bond_lengths_ang": {"C": [1.47, 1.49], "Hf": [2.36], "surface Si": [1.86]}, "height_over_the_clean_face's_outermost_heavy_atom_ang": 0.2, "binding_energy_eV": {"r²SCAN": 404.92, "HSE06": 405.04, "PBEsol": 404.99}, "shifts": [{"from": "free HfCp(NMe2)3's N bonded to 2 C and Hf (the mean of 3 such atoms, at 402.88 eV in r²SCAN, which lie from 402.71 to 402.98)", "eV": {"r²SCAN": 2.04, "HSE06": 2.17, "PBEsol": 1.91}, "initial-state_part_in_r²SCAN_eV": 3.55, "final-state_part_in_r²SCAN_eV": -1.51}], "in_r²SCAN": {"bader_charge_without_and_with_the_hole_e": [-1.46, -1.3], "species'_gain_of_bader_electrons_with_the_hole": 0.22, "correction_for_the_hole's_images_already_included_eV": 2.99}}, {"line": "C 1s", "atom": "C3", "which_is": "C in HfCp(NMe2)3, bonded to 3 H and N", "atoms_like_it_with_itself": 4, "bond_lengths_ang": {"H": [1.09, 1.1, 1.1], "N": [1.45]}, "height_over_the_clean_face's_outermost_heavy_atom_ang": 4.3, "binding_energy_eV": {"r²SCAN": 291.31, "HSE06": 291.31, "PBEsol": 291.27}, "shifts": [{"from": "free HfCp(NMe2)3's C bonded to 3 H and N", "eV": {"r²SCAN": 0.56, "HSE06": 0.55, "PBEsol": 0.54}, "initial-state_part_in_r²SCAN_eV": 1.46, "final-state_part_in_r²SCAN_eV": -0.9}], "in_r²SCAN": {"bader_charge_without_and_with_the_hole_e": [0.42, -0.75], "species'_gain_of_bader_electrons_with_the_hole": 0.11, "range_of_the_like_atoms'_initial-state_shifts_from_this_one_eV": [-0.33, 0.14], "correction_for_the_hole's_images_already_included_eV": 3.57}}, {"line": "C 1s", "atom": "C4", "which_is": "C in HfCp(NMe2)3, bonded to 3 H and N", "atoms_like_it_with_itself": 2, "bond_lengths_ang": {"H": [1.08, 1.09, 1.1], "N": [1.47]}, "height_over_the_clean_face's_outermost_heavy_atom_ang": 0.2, "binding_energy_eV": {"r²SCAN": 291.31, "HSE06": 291.37, "PBEsol": 291.18}, "shifts": [{"from": "free HfCp(NMe2)3's C bonded to 3 H and N", "eV": {"r²SCAN": 0.56, "HSE06": 0.61, "PBEsol": 0.45}, "initial-state_part_in_r²SCAN_eV": 2.13, "final-state_part_in_r²SCAN_eV": -1.57}], "in_r²SCAN": {"bader_charge_without_and_with_the_hole_e": [0.34, -0.81], "species'_gain_of_bader_electrons_with_the_hole": 0.17, "range_of_the_like_atoms'_initial-state_shifts_from_this_one_eV": [0.0, 0.14], "correction_for_the_hole's_images_already_included_eV": 2.99}}, {"line": "N 1s", "atom": "N5", "which_is": "N in HfCp(NMe2)3, bonded to 2 C and Hf", "atoms_like_it_with_itself": 2, "bond_lengths_ang": {"C": [1.45, 1.45], "Hf": [2.04]}, "height_over_the_clean_face's_outermost_heavy_atom_ang": 2.9, "binding_energy_eV": {"r²SCAN": 403.36, "HSE06": 403.37, "PBEsol": 403.53}, "shifts": [{"from": "free HfCp(NMe2)3's N bonded to 2 C and Hf (the mean of 3 such atoms, at 402.88 eV in r²SCAN, which lie from 402.71 to 402.98)", "eV": {"r²SCAN": 0.49, "HSE06": 0.5, "PBEsol": 0.45}, "initial-state_part_in_r²SCAN_eV": 1.53, "final-state_part_in_r²SCAN_eV": -1.04}], "in_r²SCAN": {"bader_charge_without_and_with_the_hole_e": [-1.28, -1.19], "species'_gain_of_bader_electrons_with_the_hole": 0.12, "range_of_the_like_atoms'_initial-state_shifts_from_this_one_eV": [0.0, 0.27], "correction_for_the_hole's_images_already_included_eV": 3.4}}, {"line": "C 1s", "atom": "C6", "which_is": "C in HfCp(NMe2)3, bonded to H, 2 C and Hf", "atoms_like_it_with_itself": 5, "bond_lengths_ang": {"H": [1.08], "C": [1.41, 1.42], "Hf": [2.47]}, "height_over_the_clean_face's_outermost_heavy_atom_ang": 3.8, "binding_energy_eV": {"r²SCAN": 290.67, "HSE06": 290.76, "PBEsol": 290.69}, "shifts": [{"from": "free HfCp(NMe2)3's C bonded to H, 2 C and Hf", "eV": {"r²SCAN": 0.74, "HSE06": 0.73, "PBEsol": 0.71}, "initial-state_part_in_r²SCAN_eV": 1.7, "final-state_part_in_r²SCAN_eV": -0.96}], "in_r²SCAN": {"bader_charge_without_and_with_the_hole_e": [-0.13, -1.26], "species'_gain_of_bader_electrons_with_the_hole": 0.11, "range_of_the_like_atoms'_initial-state_shifts_from_this_one_eV": [-0.08, 0.04], "correction_for_the_hole's_images_already_included_eV": 3.43}}, {"line": "Si 2p3/2", "atom": "Si7", "which_is": "surface Si bonded to F and 3 Si, and to N of the species", "atoms_like_it_with_itself": 1, "bond_lengths_ang": {"F": [1.94], "Si": [2.39, 2.46, 2.49], "species N": [1.86]}, "height_over_the_clean_face's_outermost_heavy_atom_ang": -1.2, "binding_energy_eV": {"r²SCAN": 106.74, "HSE06": 106.97, "PBEsol": 106.7}, "shifts": [{"from": "the substrate's own line", "eV": {"r²SCAN": 1.2, "HSE06": 1.24, "PBEsol": 1.06}, "initial-state_part_in_r²SCAN_eV": 0.96, "final-state_part_in_r²SCAN_eV": 0.24}], "in_r²SCAN": {"bader_charge_without_and_with_the_hole_e": [1.21, 0.1], "correction_for_the_hole's_images_already_included_eV": 2.77}}, {"line": "F 1s", "atom": "F8", "which_is": "surface F bonded to Si, and to Hf of the species", "atoms_like_it_with_itself": 1, "bond_lengths_ang": {"Si": [1.94], "species Hf": [2.23]}, "height_over_the_clean_face's_outermost_heavy_atom_ang": 0.3, "binding_energy_eV": {"r²SCAN": 690.83, "HSE06": 690.72, "PBEsol": 690.75}, "in_r²SCAN": {"bader_charge_without_and_with_the_hole_e": [-0.84, -0.09], "correction_for_the_hole's_images_already_included_eV": 3.02}}], "agreement_of_the_functionals": {"shifts_whose_sign_they_agree_on": 7, "shifts_whose_sign_they_disagree_on": 0, "their_mean_span": "0.11 eV, or 11% of the shifts' mean size"}, "clean_face's_top_atoms'_binding_energies_in_r²SCAN_eV": ["F bonded to Si, 0.0 Å deep: 691.65", "Si bonded to F and 3 Si, 1.5 Å deep: 106.64", "Si bonded to 4 Si, 2.7 Å deep: 105.44"], "structure": {"about": "In Å, with z along the outward normal. The atoms with lines are numbered, and the rest of the species and the slab's nearest atoms follow.", "cell_ang": [[10.872, 0.0, 0.0], [0.0, 10.872, 0.0], [0.0, 0.0, 26.0]], "atoms": ["Hf1 0.00 0.00 0.00", "N2 -0.43 1.13 -2.03", "C3 -1.22 -1.75 2.14", "C4 -0.16 2.57 -2.03", "N5 -0.86 -1.70 0.74", "C6 1.87 -0.39 1.57", "Si7 0.36 0.07 -3.34", "F8 0.08 -1.18 -1.89", "C 1.95 1.59 0.42", "C 2.44 0.57 -0.42", "C 2.40 -0.65 0.29", "C 1.59 1.00 1.65", "H 1.88 2.64 0.17", "H 2.83 0.70 -1.42", "H 2.68 -1.62 -0.09", "H 1.69 -1.12 2.35", "H 1.17 1.51 2.51", "C -2.73 0.88 1.06", "N -1.33 1.28 0.91", "C -1.17 2.62 1.44", "H -3.02 0.87 2.12", "H -3.40 1.59 0.55", "H -2.91 -0.11 0.65", "H -1.41 2.66 2.52", "H -1.85 3.32 0.94", "H -0.16 2.99 1.31", "C -0.86 -3.04 0.19", "H -0.19 -3.70 0.76", "H -1.86 -3.48 0.23", "H -0.53 -3.04 -0.84", "H -2.25 -2.13 2.27", "H -0.56 -2.41 2.71", "H -1.18 -0.76 2.60", "C -1.90 0.93 -2.09", "H -2.29 1.21 -3.08", "H -2.38 1.57 -1.36", "H -2.17 -0.11 -1.90", "H -0.53 3.05 -2.95", "H -0.69 3.04 -1.19", "H 0.90 2.77 -1.93", "F 2.96 3.29 -2.19", "F 2.77 -2.11 -2.27", "F -2.74 -2.25 -2.21", "F -0.13 6.04 -2.26", "F -3.01 3.70 -2.17", "Si -1.30 -0.77 -4.84", "Si 2.20 -1.54 -3.67", "Si 1.31 1.87 -4.78", "F -5.54 0.81 -2.22", "Si -4.16 2.10 -4.92", "Si -1.47 4.79 -4.94", "Si 3.19 2.87 -3.74", "Si -3.32 3.96 -3.74", "Si -2.27 -2.60 -3.71", "Si -2.72 0.65 -6.14", "Si -0.54 6.57 -3.73", "Si -5.95 1.18 -3.74", "Si -0.02 3.34 -6.13"]}, "run_times": ["the ground state of a slab in VASP, in PBEsol and then r²SCAN, with its answer to a field (118 atoms): 797 s on 16 vCPUs (AMD EPYC).", "the ground state of a slab in VASP, in PBEsol and then r²SCAN and then HSE06 (118 atoms): 836 s on 16 vCPUs (Intel Xeon).", "a core hole of a slab in VASP, in PBEsol and then r²SCAN, 8 runs (118 atoms): 294 to 518 s each on 16 vCPUs (AMD EPYC, Intel Xeon).", "a core hole of a slab in VASP, in PBEsol and then r²SCAN and then HSE06, 8 runs (118 atoms): 537 to 732 s each on 16 vCPUs (AMD EPYC, Intel Xeon)."]}